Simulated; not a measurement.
{"formula": "Rb4Cd2PbGe", "space_group": "Amm2", "property": "refractive index and optical absorption", "method": {"name": "r²SCAN with spin–orbit coupling, by independent particles, with the shift that would give HSE06's gap without the coupling, and without excitons, local fields or phonons", "program": "dft", "known_error": "In our tests it missed 15 measured gaps of compounds of Tl, Pb or Bi by 0.4 eV on average, mostly too low, and eight refractive indices were 4% too high."}, "notes": ["Each transition is smeared by 0.1 eV, which limits how well an onset is placed.", "The remaining notes are on the crystal's structure and ground state.", "Without spin–orbit coupling, the gap in r²SCAN of a compound of Pb, Bi or Po can be far wider than the real one, as it is in PbTe and Bi₂Te₃."], "caution": "Some of these results are doubtful; see the notes after them.", "structure": {"cell": {"a": 6.68, "b": 11.292, "c": 8.546}, "sites": [["Rb", "4d", 0, 0.1665, 0], ["Rb", "4e", 0.5, 0.1733, 0.2867], ["Cd", "4c", 0.2624, 0, 0.6619], ["Pb", "2a", 0, 0, 0.4002], ["Ge", "2b", 0.5, 0, 0.9043]], "relaxed_in": "r²SCAN", "starting_structure": "a calculated one from the Open Quantum Materials Database"}, "values": {"refractive_index_at_long_wavelengths": 3.32, "electronic_permittivity": 11.0, "refractive_index_at_589_nm": 3.81, "refractive_index_at_589_nm_by_polarisation": {"along a": 4.31, "along b": 2.45, "along c": 4.37}, "birefringence_at_long_wavelengths": 0.615, "birefringence_at_589_nm": 1.912, "abbe_number": null, "onset_of_direct_absorption_at_1_per_μm_eV": 0.74, "onset_above_band_gap_eV": 0.3, "onset_of_direct_absorption_at_10_per_μm_eV": 1.5, "direct_absorption_at_589_nm_per_μm": 52, "efficiency_of_an_ideal_solar_cell_0.5_μm_thick_by_direct_absorption_percent": 10.4}, "ground_state": {"method": "r²SCAN", "program": "dft", "energy_above_hull_meV_per_atom": 2, "magnetic_order": "none"}, "notes_on_the_results": {"notes": ["Every transition is moved up by 0.15 eV, which without the coupling would make the least direct gap 0.63 eV, as in HSE06. The coupling narrows r²SCAN's least direct gap by 0.04 eV, to 0.43 eV, which the shift makes 0.59 eV. It narrows r²SCAN's band gap by 0.03 eV, and the same change turns the 0.47 eV in HSE06 into 0.45 eV.", "Some polarisation reaches 1 per μm at 0.61 eV, and at 0.91 eV all of them do, a spread of 0.30 eV. By axis, it is first reached at 0.91 eV along a, 0.61 eV along b and 0.90 eV along c.", "Up to 8 eV, the mean ε₂, smoothed by 0.1 eV, has peaks of 19 at 2.2 eV and 5.0 at 4.7 eV.", "Light of 589 nm lies above the direct gap, so the index there is the real part of a complex one, which we haven't tested and which can change fast with the wavelength. The mean index doesn't rise from 656 nm to 486, where it is 4.08 and 2.23, so it has no Abbe number.", "Sunlight (AM1.5G) offers 66.8 mA/cm² above the band gap of 0.45 eV, of which a film 500 nm thick on a mirror, with no reflection at its front, absorbs 58.2 by direct transitions. With only the radiative loss of a perfect absorber with that gap, a film's efficiency would be 10.4%.", "Without the coupling, by the same functional and shift, absorption would reach 1 per μm at 0.79 eV, which is 0.32 eV above its band gap of 0.47 eV; the spread between polarisations would be 0.48 eV; at 589 nm the absorption would be 49 per μm and the index 3.99; a film's efficiency would be 11.1%.", "The coupling could be strong enough here to have inverted the bands, which this crystal's symmetry wouldn't show. If it has, this isn't an ordinary insulator's spectrum.", "The onsets share the error of HSE06's gap. In our tests on 27 semiconductors to which it gave under 1 eV, HSE06 missed the measured gap by 0.2 eV on average."]}, "run_times": {"this_property": ["r²SCAN single point, 2 runs (8 atoms): 17 s (36 k-points) and 30 s (144 k-points) on 4 vCPUs (Intel Xeon).", "HSE06 single point with band energies (8 atoms, 60 k-points, bands at 5 k-points): 32 s on 16 vCPUs (Intel Xeon).", "r²SCAN+SOC single point with band energies (8 atoms, 48 k-points, with a search for the band edges over many further k-points): 13 s on 16 vCPUs (Intel Xeon).", "r²SCAN+SOC ground state and band symmetries (8 atoms, 4×4×4 k-mesh): 62 s on 16 vCPUs (Intel Xeon).", "r²SCAN+SOC single point with independent-particle optics (8 atoms, 105 k-points, 2,835-point k-mesh for the optics, 214 bands): 14 min on 16 vCPUs (Intel Xeon).", "r²SCAN single point with independent-particle optics (8 atoms, 105 k-points, 2,835-point k-mesh for the optics, 107 bands): 2.0 min on 16 vCPUs (Intel Xeon).", "r²SCAN single point with independent-particle optics (8 atoms, 96 k-points, 24-point k-mesh for the optics, 107 bands, k·p interpolation between the k-points): 1.7 min on 4 vCPUs (Intel Xeon).", "Together these used 4.9 vCPU-hours."]}}